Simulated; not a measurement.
{"title": "Cl(g) + H* → HCl(g), at a surface Si atom on H-covered 3C-SiC(001)-2×1", "sort": "abstraction by a radical", "process": "epitaxy on 3C-SiC from the vapour, or its doping, pretreatment or contamination", "equation": "Cl(g) + H* → HCl(g)", "surface": "H-covered 3C-SiC(001)-2×1: rows of dimers, eight to a cell, on the face that ends in Si. Each dangling bond bears H. The site is a surface Si atom. In the equation, * marks a group on the surface.", "molecules": ["atomic chlorine"], "series": [{"series": "abstraction by a radical, as the crystal changes (reaction: Cl(g) + H* → HCl(g); face: (001)-2×1; cover of the other sites: H)", "what_changes": "the crystal", "here": "3C-SiC, at a surface Si atom"}, {"series": "abstraction by a radical, as the reaction changes (crystal: 3C-SiC; face: (001)-2×1; cover of the other sites: H; at a surface Si atom)", "what_changes": "the reaction", "here": "Cl(g) + H* → HCl(g)"}], "method": {"slab": "The slab has 7 atomic layers, and was built at the bulk's r²SCAN+rVV10 lattice constants. Its lowest two layers are held, as is the underside's ending of H on dimers. The top's reconstruction and cover were chosen, and weren't tested against others. For this record DFT relaxed all but the 48 held atoms of the slab's 144 (Si₆₄C₄₈H₃₂), in a periodic cell of 12.31 by 12.31 Å at 90° (1.52 nm²) that is 25 Å high.", "dft": "Plane-wave PAW DFT in our DFT code, with a cutoff of 510 eV (around which the plane waves fade out), a 2×2 mesh of k-points shifted from Γ by 0.5 and 0.5 of a step, Gaussian smearing of 0.02 eV and a dipole correction. Each gas is one molecule in a box, at the same cutoff. Structures were converged on r²SCAN+rVV10's own forces, to 0.03 eV/Å unless a doubt says otherwise, by our optimiser, in which a learned potential only chooses the next point. Each energy is then a single point with a search for lower electronic states, magnetic ones included. The values in HSE06-D3(BJ), rev-vdW-DF2 and RPBE are such single points on r²SCAN+rVV10's structures, and not those methods' own minima or saddles. RPBE has no dispersion term, so can put a state that dispersion binds, as it does a large adsorbed molecule, far too high.", "search": "Paths were searched with the potential PET-MAD (PET-MAD-S 1.6, learned from r²SCAN without spin), with D3(BJ) added. From 1 choice of reacting atoms it relaxed 97 poses with the bonds half made, tried to climb from 4 of them to saddles, and drove the bonds from 10 other starts, and found 10 paths, repeats included. One of the lowest paths was then tried in DFT. A lower path, or another reaction altogether, may exist. Any barrier between the gas and the path's start wasn't searched for in DFT.", "zero_point_terms": "They are harmonic, from the vibrations of 9 atoms at and around the reacting bonds, with all the others held. Each is for r²SCAN+rVV10's own states, and needn't suit a method whose value is between others."}, "known_errors": ["This sort of step missed our check against measurements. Against 3 measured activation energies for an H atom to take hydrogen from silicon or diamond, with zero-point terms added and the lowest of our mechanisms for each, r²SCAN+rVV10 was off by 0.15 eV on average (131% of their mean size), and too low in each. Most of that error is diamond's, as silicon has almost no barrier.", "In 94 random steps of this kind, a second search with two to four times the tries found a path more than 0.1 eV lower, or one with no barrier, in 6, where barriers averaged 1.0 eV. Six slower ones hadn't ended, and neither search can find a mechanism that wasn't among its routes.", "On our structures, mostly of non-metals, VASP's single points repeated 133 of r²SCAN+rVV10's barriers to 0.008 eV on average (1% of their mean size), and 159 reaction energies to 0.012 eV (1%). A finer k-mesh moved such values by under 0.01 eV on average (under 1%), and by 0.17 eV at most.", "Energies are electronic ones, extrapolated to no smearing, with no zero-point, thermal or entropy terms and no spin–orbit coupling. They hold for this slab and coverage, and the slab's size wasn't varied for this case."], "doubts": ["Some of these results are doubtful; see the notes after them."], "reacting_bonds": {"site_and_mechanism": "the radical bonds to the H atom", "bonds_to_form": ["Cl145–H143"], "bonds_to_break": ["Si11–H143"]}, "outcome": "No barrier was found along this path. DFT followed it downhill to the reacted state. It starts 0.33 eV below the reactants apart, with the gas's nearest atom 3.0 Å from one of the surface's. The gas can also stay whole, as the adsorbed complex, and the barrier from that is unknown. The path's largest rise is from the path's end to the products apart.", "values": [{"quantity": "barrier from the path's start to its end", "definition": "No saddle was found, in r²SCAN+rVV10. The other methods didn't test that.", "eV": {"r²SCAN+rVV10": 0.0}}, {"quantity": "largest rise", "definition": "Each method's own largest rise from one state to a later one, between the reactants and the products, among the states that it calculated, but for the adsorbed complex. In r²SCAN+rVV10 it's from the path's end to the products apart.", "eV": {"r²SCAN+rVV10": 0.24, "HSE06-D3(BJ)": 0.29, "rev-vdW-DF2": 0.26, "RPBE": 0.05}, "agreement": "The slab's 3 methods with dispersion span 0.05 eV, or 21% of r²SCAN+rVV10's value.", "zero_point_term_to_add_eV": {"r²SCAN+rVV10": -0.02}}, {"quantity": "adsorption energy, with the surface already a radical", "definition": "The energy of the adsorbed complex less that of the reactants apart. In that state the surface already has unpaired spins, so the gas isn't merely adsorbed. Only places near the reacting sites were searched.", "eV": {"r²SCAN+rVV10": -1.35, "HSE06-D3(BJ)": -1.29, "rev-vdW-DF2": -1.34, "RPBE": -0.85}, "agreement": "The slab's 3 methods with dispersion agree on the sign, and span 0.06 eV, or 4% of r²SCAN+rVV10's value. RPBE, without dispersion, has the same sign as r²SCAN+rVV10.", "zero_point_term_to_add_eV": {"r²SCAN+rVV10": 0.03}}, {"quantity": "reaction energy", "definition": "The energy of the products apart less that of the reactants apart. It's negative where the step releases energy. The surface after was relaxed from this path's end, and may not be in its lowest form.", "eV": {"r²SCAN+rVV10": -0.88, "HSE06-D3(BJ)": -0.78, "rev-vdW-DF2": -0.91, "RPBE": -0.95}, "agreement": "The slab's 3 methods with dispersion agree on the sign, and span 0.13 eV, or 15% of r²SCAN+rVV10's value. RPBE, without dispersion, has the same sign as r²SCAN+rVV10.", "zero_point_term_to_add_eV": {"r²SCAN+rVV10": -0.05}}, {"quantity": "reaction energy before anything leaves", "definition": "The energy of the path's end less that of the reactants apart.", "eV": {"r²SCAN+rVV10": -1.12, "HSE06-D3(BJ)": -1.06, "rev-vdW-DF2": -1.16, "RPBE": -1.0}, "agreement": "The slab's 3 methods with dispersion agree on the sign, and span 0.10 eV, or 9% of r²SCAN+rVV10's value. RPBE, without dispersion, has the same sign as r²SCAN+rVV10.", "zero_point_term_to_add_eV": {"r²SCAN+rVV10": -0.03}}, {"quantity": "desorption energy of what leaves", "definition": "The energy of the products apart less that of the path's end. It includes the surface's relaxation afterwards, and no barrier to it was searched for.", "eV": {"r²SCAN+rVV10": 0.24, "HSE06-D3(BJ)": 0.29, "rev-vdW-DF2": 0.26, "RPBE": 0.05}, "agreement": "The slab's 3 methods with dispersion agree on the sign, and span 0.05 eV, or 21% of r²SCAN+rVV10's value. RPBE, without dispersion, has the same sign as r²SCAN+rVV10.", "zero_point_term_to_add_eV": {"r²SCAN+rVV10": -0.02}}], "notes": ["DFT's first path had no barrier, and ended on the surface, before anything left, at -1.12 eV from the reactants apart in r²SCAN+rVV10. It then tried the proposed paths whose products the potential put lower. That gave a path whose saddles and end reach -0.67 eV, and whose last energy, with any further reactions, is -0.88 eV. It was less sound or not clearly better, so this record gives the first. The first's last energy is -0.88 eV."], "states": {"about": "All of these are r²SCAN+rVV10's, unless a key names another method. An atom's number is its place in the cell, and a bonded neighbour is any atom within about 1.3 times the sum of the covalent radii, which at a saddle can be a mere contact. Energies count from the surface before the step, with any arriving gas far away. Stiff vibrations are the harmonic ones above 1300 cm⁻¹, of the atoms around the reacting bonds alone. Bader's charges are left out where their basins were doubtful, and on a slab with covalent bonds between like atoms, where their signs can mislead. Löwdin's are on another scale, and are too positive by the electrons that their orbitals miss, as their mean shows. Atoms' moments are Hirshfeld's. A slab's gap and edges are those of the whole thin slab at its k-points, surface states and underside included, so they aren't the material's own. Those points omit Γ, so they can overstate even the slab's gap, and serve only to compare states. Where a molecule has no bound empty level, its LUMO is a state of its box. The dipole is the whole cell's, and is positive where its positive end is on top.", "in_order": [{"state": "the surface before the step", "is": "a minimum", "lengths_Å": {"Si11–H143": 1.49}, "stiff_vibrations_per_cm": [2198, 2203], "bonded_neighbours_Å": {"Si11": "H143 1.49, C23 1.89, C27 1.89, Si12 2.38", "H143": "Si11 1.49"}, "loewdin_charges_e": {"Si11": 0.65, "H143": -0.08, "mean of all atoms": 0.04}, "gap_eV": {"r²SCAN+rVV10": 2.49, "HSE06-D3(BJ)": 3.03}, "band_edges_from_the_vacuum_eV": {"r²SCAN+rVV10": {"highest_filled": -5.5, "lowest_empty": -3.01}, "HSE06-D3(BJ)": {"highest_filled": -5.82, "lowest_empty": -2.79}}, "dipole_e_Å": 0.13}, {"state": "the arriving gas", "is": "an atom of Cl", "bonded_neighbours_Å": {"Cl145": "none"}, "loewdin_charges_e": {"Cl145": 0.01, "mean of all atoms": 0.01}, "moments_muB": {"molecule": 1.0, "Cl145": 1.0}}, {"state": "the adsorbed complex", "is": "a minimum off the path, the lowest that was found with the gas whole, which may lie at another site", "energy_eV": -1.35, "lengths_Å": {"Cl145–Si12": 2.52, "Cl145–Si11": 2.52}, "stiff_vibrations_per_cm": [2280, 2282], "bonded_neighbours_Å": {"Si11": "H143 1.47, C27 1.87, C23 1.88, Cl145 2.52", "Si12": "H144 1.47, C28 1.87, C24 1.88, Cl145 2.52", "Cl145": "Si12 2.52, Si11 2.52"}, "loewdin_charges_e": {"Si11": 0.81, "Si12": 0.82, "Cl145": -0.29, "mean of all atoms": 0.04}, "moments_muB": {"cell": 1.0, "Cl145": 0.26, "Si11": 0.2, "Si12": 0.2}, "gap_eV": {"r²SCAN+rVV10": 1.19, "HSE06-D3(BJ)": 1.62}, "dipole_e_Å": -0.07, "other_bonds_since_the_reactants": "Si11–Cl145 and Si12–Cl145 formed"}, {"state": "the path's start", "is": "no minimum, but the point from which DFT's free relaxation began, as the potential's search placed it", "energy_eV": -0.33, "lengths_Å": {"Cl145–H143": 2.96, "Si11–H143": 1.49}}, {"state": "the path's end", "is": "a minimum", "energy_eV": -1.12, "lengths_Å": {"Cl145–H143": 1.33, "Si11–H143": 2.26}, "stiff_vibrations_per_cm": [2215, 2266], "bonded_neighbours_Å": {"Si11": "C23 1.88, C27 1.88, Si12 2.39", "H143": "Cl145 1.33", "Cl145": "H143 1.33"}, "loewdin_charges_e": {"Si11": 0.53, "H143": 0.18, "Cl145": -0.23, "mean of all atoms": 0.04}, "moments_muB": {"cell": 1.0, "Si11": 0.45}, "gap_eV": {"r²SCAN+rVV10": 1.41, "HSE06-D3(BJ)": 1.81}, "dipole_e_Å": -0.21}, {"state": "the surface after the step", "is": "a minimum", "stiff_vibrations_per_cm": [2207], "bonded_neighbours_Å": {"Si11": "C23 1.89, C27 1.89, Si12 2.39"}, "loewdin_charges_e": {"Si11": 0.49, "mean of all atoms": 0.04}, "moments_muB": {"cell": 1.0, "Si11": 0.58}, "gap_eV": {"r²SCAN+rVV10": 1.61, "HSE06-D3(BJ)": 2.01}, "band_edges_from_the_vacuum_eV": {"r²SCAN+rVV10": {"highest_filled": -5.09, "lowest_empty": -3.47}, "HSE06-D3(BJ)": {"highest_filled": -5.32, "lowest_empty": -3.32}}, "dipole_e_Å": 0.11}, {"state": "the leaving gas", "is": "a molecule of HCl", "lengths_Å": {"Cl145–H143": 1.28}, "stiff_vibrations_per_cm": [2972], "bonded_neighbours_Å": {"H143": "Cl145 1.28", "Cl145": "H143 1.28"}, "loewdin_charges_e": {"H143": 0.28, "Cl145": -0.19, "mean of all atoms": 0.05}, "homo_lumo_gap_eV": {"r²SCAN+rVV10": 7.77, "HSE06-D3(BJ)": 8.29}}]}, "structures": {"about": "Positions in Å of the reacting groups and the atoms that hold them, with the vacuum along +z. The slab is periodic in its plane, so two bonded atoms may be printed a cell apart. The minima and saddles are r²SCAN+rVV10's.", "the path's start": "Si11 6.50 6.16 13.80; Si12 8.89 6.16 13.80; C23 6.18 4.61 12.76; C27 6.18 7.70 12.76; H143 5.81 6.16 15.12; Cl145 5.82 6.38 18.07", "the path's end": "Si11 6.51 6.16 13.76; Si12 8.90 6.16 13.79; C23 6.17 4.60 12.75; C27 6.17 7.71 12.75; H143 5.96 6.18 15.95; Cl145 5.81 6.23 17.27"}, "notes_on_the_results": {"doubts": ["In the adsorbed complex the surface's own atoms have moments of 0.7 μB in all, where they had almost none. So an electron has already passed, or a bond has opened, and any value that counts from that state isn't from the unreacted gas."]}, "run_times": ["relaxations with the learned potential PET-MAD and D3(BJ) (144 atoms): 103 s on 8 vCPUs (AMD EPYC).", "search for the step's paths with the learned potential PET-MAD and D3(BJ) (145 atoms): 1,900 s on 16 vCPUs (AMD EPYC).", "r²SCAN+rVV10 relaxation in our DFT code, with the learned potential PET-MAD choosing the steps, 4 runs (143 to 145 atoms): 52 to 677 s each on 16 vCPUs (AMD EPYC, Intel Xeon).", "r²SCAN+rVV10 single point in our DFT code, with a search for lower electronic states, 9 runs (143 to 145 atoms): 103 to 1,815 s each on 16 vCPUs (AMD EPYC, AMD EPYC 9755, Intel Xeon, Intel Xeon 6975P-C, Intel Xeon Platinum 8488C).", "r²SCAN+rVV10 relaxation of a molecule in our DFT code, with the learned potential PET-MAD choosing the steps, 3 runs (1 to 2 atoms): 17 to 79 s each on 8 vCPUs (AMD EPYC, Intel Xeon).", "r²SCAN+rVV10 single point of a molecule in our DFT code, with a search for lower electronic states, 3 runs (1 to 2 atoms): 22 to 112 s each on 8 vCPUs (AMD EPYC, AMD EPYC 9755, Intel Xeon).", "r²SCAN+rVV10 search for saddles and their ends in our DFT code, with the learned potential PET-MAD choosing the steps, 2 runs (145 atoms): 1,423 to 2,167 s each on 16 vCPUs (AMD EPYC).", "rev-vdW-DF2 single point of a molecule in our DFT code, with a search for lower electronic states, 3 runs (1 to 2 atoms): 12 to 89 s each on 8 vCPUs (AMD EPYC, Intel Xeon).", "RPBE single point of a molecule in our DFT code, with a search for lower electronic states, 3 runs (1 to 2 atoms): 7 to 29 s each on 8 vCPUs (AMD EPYC, AMD EPYC 9755, Intel Xeon).", "HSE06-D3(BJ) single point of a molecule in our DFT code, with a search for lower electronic states, 3 runs (1 to 2 atoms): 13 to 41 s each on 8 vCPUs (AMD EPYC, AMD EPYC 9755, Intel Xeon).", "rev-vdW-DF2 single point in our DFT code, with a search for lower electronic states (144 atoms): 55 s on 16 vCPUs (AMD EPYC).", "RPBE single point in our DFT code, with a search for lower electronic states (144 atoms): 46 s on 16 vCPUs (AMD EPYC).", "HSE06-D3(BJ) single point in our DFT code, with a search for lower electronic states (144 atoms): 21 s on one H200.", "rev-vdW-DF2 single points on 3 structures in our DFT code, with a search for lower electronic states (145 atoms): 651 s on 16 vCPUs (Intel Xeon 6975P-C).", "RPBE single points on 3 structures in our DFT code, with a search for lower electronic states (145 atoms): 403 s on 16 vCPUs (AMD EPYC).", "HSE06-D3(BJ) single points on 3 structures in our DFT code, with a search for lower electronic states (145 atoms): 60 s on one H100.", "r²SCAN+rVV10 force constants by finite differences in our DFT code, 8 runs (143 to 145 atoms): 442 to 2,843 s each on 16 vCPUs (AMD EPYC, Intel Xeon).", "r²SCAN+rVV10 force constants by finite differences in our DFT code, 3 runs (1 to 2 atoms): 24 to 75 s each on 8 vCPUs (AMD EPYC, Intel Xeon).", "rev-vdW-DF2 single points on 4 structures in our DFT code, with a search for lower electronic states (145 atoms): 529 s on 16 vCPUs (AMD EPYC).", "RPBE single points on 4 structures in our DFT code, with a search for lower electronic states (145 atoms): 406 s on 16 vCPUs (Intel Xeon).", "HSE06-D3(BJ) single points on 4 structures in our DFT code, with a search for lower electronic states (145 atoms): 75 s on one H100."]}